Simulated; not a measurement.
{"formula": "Bi2Se3", "space_group": "R-3m", "property": "thermal expansion", "method": {"name": "the quasi-harmonic approximation to first order (Grüneisen's relation), by finite displacements in r²SCAN+rVV10", "program": "The DFT code for the forces and stresses, with our own scripts for the phonons and their sums", "known_error": "In our test of r²SCAN+rVV10 on four simple layered crystals, none of them a halide, a metal or a magnet, the mean coefficient was up to 15% from the measured one, and an axis's up to a third."}, "notes": ["The phonons are frozen waves at the 8 distinct wavevectors of a superlattice 16.6 Å across, in supercells of up to 20 atoms, with the crystal pulled and pushed by up to 0.8%. The modes that bend and part the layers lie in a small part of the zone, so our own scripts interpolate the force constants to a dense mesh, leaving out the long-range field of any polar mode.", "The modes and the stiffness are kept as at 0 K, so above 300 K a real crystal's coefficient usually rises further than these do.", "The listed modes are at the volume of 0 K, and their Grüneisen parameters are for pressure from all sides. A single mode's is less sure than a group's, above all at a low frequency.", "Left out are defects, melting and other changes of phase, and any anharmonicity beyond the modes' shift with strain.", "A mean coefficient is over the directions, and at one temperature unless a range is named. The bulk moduli are Reuss's bound. Those at 0 and 300 K are the static lattice's at those temperatures' volumes, so they have only the softening that comes from swelling. The modes are grouped by frequency, and their Grüneisen parameters are weighted by heat capacity. Those, the thermal pressures and any compliances are at the volume of 0 K with zero-point motion, and the mean coefficient is the thermal pressure over three times the modulus there.", "Wavevectors q are in the reciprocal axes of the conventional cell.", "The vibrations are calculated without spin–orbit coupling, which can shift them with such heavy atoms.", "The remaining notes are on the crystal's structure and ground state.", "Without spin–orbit coupling, the gap in r²SCAN+rVV10 of a compound of Pb, Bi or Po can be far wider than the real one, as it is in PbTe and Bi₂Te₃.", "With spin–orbit coupling a gap in r²SCAN+rVV10 is usually too narrow, so it needn't be nearer the real one than the gap without."], "caution": "Some of these results are doubtful; see the notes after them.", "values": {"mean_linear_expansion_at_300_K_1e-6_per_K": 14.5, "expansion_by_axis_at_300_K_1e-6_per_K": {"a": 13.4, "b": 13.4, "c": 16.7}, "thermal_pressure_by_axis_at_300_K_MPa_per_K": {"a": 1.8, "b": 1.8, "c": 1.1}, "compliances_at_0_K_per_TPa": {"S11 + S12": 11.3, "S13": -6.2, "S33": 35.6}, "mean_linear_expansion_by_temperature_1e-6_per_K": {"100 K": 12.5, "200 K": 14.1, "300 K": 14.5, "400 K": 14.6, "500 K": 14.7, "700 K": 14.7, "1000 K": 14.8, "1300 K": null}, "mean_linear_expansion_from_300_to_1000_K_1e-6_per_K": 14.7, "fully_quasi_harmonic_expansion_at_300_K_1e-6_per_K": null, "mean_gruneisen_parameter_at_300_K": 0.94, "mean_frequency_by_third_of_the_modes_cm-1": {"lowest": 51, "middle": 101, "highest": 152}, "gruneisen_parameter_by_third_of_the_modes": {"lowest": 0.9, "middle": 1.4, "highest": 0.6}, "part_of_mean_expansion_by_third_of_the_modes_1e-6_per_K": {"lowest": 4.5, "middle": 7.0, "highest": 3.0}, "thermal_pressure_at_300_K_MPa_per_K": 1.3, "zero_point_swelling_percent_of_volume": 0.3, "volume_at_300_K_Å3_per_atom": 29.49, "density_at_300_K_g_per_cm3": 7.38, "static_bulk_modulus_GPa": 31, "bulk_modulus_at_0_K_GPa": 30, "bulk_modulus_at_300_K_GPa": 26, "heat_capacity_at_constant_pressure_at_300_K_J_per_K_mol_atoms": 24.7, "specific_heat_at_300_K_J_per_g_K": 0.188, "calculated_wavevectors": [{"at": "Γ", "modes_as_cm-1_and_gruneisen_parameter": [[40, 1.6], [40, 1.6], [73, 1.7], [77, 1.9], [77, 1.9], [136, 0.5], [136, 0.5], [137, 1.1], [137, 1.1], [149, 0.1], [169, 0.3], [182, 0.53]]}, {"at": "q = (0, 0, 3/2)", "modes_as_cm-1_and_gruneisen_parameter": [[16, 7.3], [16, 7.3], [25, 8.5], [39, 0.9], [39, 0.9], [67, 0.5], [87, 3.0], [87, 3.0], [131, 0.5], [131, 0.5], [139, 0.8], [139, 0.8], [160, 0.6], [181, 0.59], [182, 0.41]]}, {"at": "q = (0, 1/4, 1/2)", "modes_as_cm-1_and_gruneisen_parameter": [[34, 0.7], [35, 0.3], [47, 1.1], [49, 0.6], [68, 1.1], [72, 1.1], [87, 2.3], [87, 2.0], [119, 1.1], [125, 0.8], [136, 0.9], [151, 0.4], [158, 0.5], [166, 0.5], [171, 0.43]]}, {"at": "q = (1/4, 0, 1)", "modes_as_cm-1_and_gruneisen_parameter": [[36, 0.8], [37, 1.6], [46, 0.9], [48, 0.8], [65, 0.6], [73, 0.8], [86, 2.2], [89, 2.6], [118, 0.9], [128, 1.0], [134, 0.7], [154, 0.5], [156, 0.4], [163, 0.5], [172, 0.46]]}, {"at": "q = (1/2, 0, 1/2)", "modes_as_cm-1_and_gruneisen_parameter": [[40, 0.6], [46, 0.3], [55, 0.9], [56, 0.8], [71, 0.8], [83, 2.0], [89, 0.6], [95, 1.8], [124, 1.0], [125, 1.5], [133, 0.5], [134, 0.6], [148, 0.8], [157, 0.4], [166, 0.6]]}, {"at": "q = (0, 1/2, 1)", "modes_as_cm-1_and_gruneisen_parameter": [[41, 1.2], [47, 0.7], [54, 0.8], [55, 0.5], [72, 1.0], [88, 0.5], [90, 2.6], [93, 1.5], [117, 0.7], [126, 1.0], [136, 0.9], [139, 1.0], [146, 0.5], [160, 0.7], [164, 0.4]]}, {"at": "q = (1/4, 1/4, 0)", "modes_as_cm-1_and_gruneisen_parameter": [[45, 0.8], [46, 0.3], [60, 0.6], [68, 1.1], [69, 0.4], [83, 2.2], [85, 0.8], [91, 1.7], [116, 1.0], [132, 0.8], [136, 0.9], [145, 0.4], [150, 0.6], [151, 0.6], [155, 0.7]]}, {"at": "q = (1/4, 1/4, 3/2)", "modes_as_cm-1_and_gruneisen_parameter": [[45, 1.0], [47, 0.9], [60, 0.7], [64, 0.5], [71, 0.7], [81, 0.5], [87, 2.6], [94, 1.7], [117, 1.1], [133, 0.6], [133, 0.9], [147, 0.7], [150, 0.5], [152, 0.5], [154, 0.7]]}]}, "measured": ["The measured linear thermal expansion is 13.67 × 10⁻⁶/K, at 270 K, by x-ray diffraction, on a powder (Chen et al., arXiv:1112.1608, 2011).", "The measured linear thermal expansion is (19 ± 3) × 10⁻⁶/K, along c, at 270 K, by x-ray diffraction, on a powder (Chen et al., arXiv:1112.1608, 2011).", "The measured linear thermal expansion is (11 ± 1) × 10⁻⁶/K, in the basal plane, at 270 K, by x-ray diffraction, on a powder (Chen et al., arXiv:1112.1608, 2011).", "Measured: Grüneisen parameter 1.4.", "Measured: bulk modulus 53 GPa (rhombohedral tetradymite, 300 K, high-pressure powder XRD).", "Measured: bulk modulus 32.9 GPa (powder, equation-of-state fit).", "Measured: density 7.51 g/cm³ (298 K).", "Measured: density 7.68 g/cm³ (paraguanajuatite, single crystal).", "Measured: density 7500 kg/m³.", "Measured: heat capacity 124.3 J/(mol K) (298 K).", "Measured: heat capacity 124.3 J/(mol K), or 24.86 J/(K·mol of atoms) (298 K).", "Measured: linear thermal expansion coefficient 11 10⁻⁶/K (in the basal plane, 270 K, powder X-ray diffraction).", "Measured: linear thermal expansion coefficient 19 10⁻⁶/K (along c, 270 K, powder X-ray diffraction).", "Measured: volume 28.38 Å³/atom (diffraction)."], "structure": {"cell": {"a": 4.144, "c": 29.345}, "sites": [["Bi", "6c", 0, 0, 0.3992], ["Se", "3a", 0, 0, 0], ["Se", "6c", 0, 0, 0.2145]], "relaxed_in": "r²SCAN+rVV10", "starting_structure": "a measured one from the Crystallography Open Database"}, "ground_state": {"method": "r²SCAN+rVV10", "program": "dft", "energy_above_hull_meV_per_atom": 0, "magnetic_order": "none"}, "notes_on_the_results": {"notes": ["As a check, a set that samples the zone more coarsely (the 4 distinct wavevectors of a superlattice 8.3 Å across, in supercells of up to 10 atoms) gives a mean coefficient of 15.2 × 10⁻⁶/K and a mean Grüneisen parameter of 0.99. Along an axis the two sets' coefficients differ by up to 2.6 × 10⁻⁶/K.", "By 1300 K its length along an axis has changed by over 1.7%, beyond which this first-order theory isn't trusted. At face value, and if the crystal stays solid, its mean coefficient is 14.8 × 10⁻⁶/K at 1300 K, which isn't counted as a result.", "The full quasi-harmonic approximation, which lets the crystal soften as it swells, gives 16.8 × 10⁻⁶/K, which differs by over 15%, and so isn't counted as a result. In our test on alkali halides it was 30 to 60% above measurement in PBEsol, and 10 to 25% in r²SCAN, while the first-order value was within 10% in both. Here the full approximation takes each frequency as a straight line in the strain. In our test on seven cubic crystals, a fifth to a third of its rise over the first-order value came from that simplification.", "In the coarser set of wavevectors, the Grüneisen parameters of the groups of modes differ by up to 0.38, and their mean frequencies by up to 7%.", "Modes with a negative Grüneisen parameter cancel under 1% of what the rest adds to the mean coefficient. In the coarser set that share is 0%.", "In DFT the crystal has no imaginary mode at the wavevectors that were calculated for these numbers, at the volume that it has at rest. It is stable throughout the zone in the learned potentials PET-OMAD, PET-MAD and PET-OMat, on structures that the potentials relaxed and DFT didn't.", "A separate calculation of its harmonic spectrum, by frozen waves, found no imaginary mode at its own wavevectors."]}, "run_times": {"this_property": ["The learned potential PET-OMAD, relaxation, and quasi-harmonic phonons in supercells (5-atom unit cell): 74 s on 4 vCPUs (AMD EPYC).", "The learned potential PET-MAD, relaxation, and quasi-harmonic phonons in supercells (5-atom unit cell): 92 s on 4 vCPUs (AMD EPYC).", "The learned potential PET-OMat, relaxation, and quasi-harmonic phonons in supercells (5-atom unit cell): 73 s on 4 vCPUs (AMD EPYC).", "r²SCAN+rVV10 single point, 14 runs (5 atoms, 432 k-points): 7 to 12 s each on 4 vCPUs (AMD EPYC), summing to 2.2 min.", "r²SCAN+rVV10 single point, 204 runs: from 11 s (5 atoms, 360 k-points) to 78 s (20 atoms, 120 k-points) on 16 vCPUs (AMD EPYC), summing to 2.0 h.", "Together these used 32 vCPU-hours."]}}